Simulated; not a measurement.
{"formula": "K2AgMnBr6", "space_group": "P2_1/c", "property": "electric field gradients and quadrupole couplings", "method": {"name": "r²SCAN+U+rVV10 (U = 1.7 eV on Mn)", "program": "dft", "known_error": "In our tests on 74 crystals, none a known magnet or with a U, 83 quadrupole couplings lay typically 10% from the measured ones, but small ones can be far off, and in four salts with nearly degenerate d orbitals Fe's Mössbauer splittings were mostly 1.6 to 3 times too large."}, "notes": ["The gradients are for atoms at rest. Vzz is the tensor's principal value of largest size. A coupling is the size of eQVzz/h, for the isotope's tabulated quadrupole moment Q (Stone, IAEA, INDC(NDS)-0833, 2021). A site's number counts its element's sites in the structure's order.", "The gradients are those of the magnetic state, whose order, uneven filling of the orbitals or slight distortion can give a site a gradient or an asymmetry that the structure's symmetry forbids. Where it makes a site's atoms differ, the largest is given. An NQR line leaves out the hyperfine field of that order, which would split it.", "The remaining notes are on the crystal's structure and ground state.", "r²SCAN+U+rVV10 can choose the wrong magnetic order, or give one to a crystal that really has none."], "caution": "Some of these results are doubtful; see the notes after them.", "values": {"sites": {"K": {"Vzz_1e21_V_per_m2": 0.49, "asymmetry": 0.85, "isotope": "39K", "quadrupole_coupling_size_MHz": 0.717, "highest_NQR_line_MHz": 0.399}, "Ag": {"Vzz_1e21_V_per_m2": -0.82, "asymmetry": 0.28}, "Mn": {"Vzz_1e21_V_per_m2": 1.11, "asymmetry": 0.59, "isotope": "55Mn", "quadrupole_coupling_size_MHz": 8.85, "highest_NQR_line_MHz": 2.51}, "Br1": {"Vzz_1e21_V_per_m2": 29.5, "asymmetry": 0.05, "Vzz_axis": "towards a neighbouring Mn", "isotope": "79Br", "quadrupole_coupling_size_MHz": 220, "highest_NQR_line_MHz": 110}, "Br2": {"Vzz_1e21_V_per_m2": 30.8, "asymmetry": 0.05, "Vzz_axis": "at 16° to its shortest bond (to Mn)", "isotope": "79Br", "quadrupole_coupling_size_MHz": 230, "highest_NQR_line_MHz": 115}, "Br3": {"Vzz_1e21_V_per_m2": 31.8, "asymmetry": 0.11, "Vzz_axis": "towards a neighbouring Mn", "isotope": "79Br", "quadrupole_coupling_size_MHz": 237, "highest_NQR_line_MHz": 119}}}, "structure": {"cell": {"a": 7.191, "b": 7.574, "c": 12.693, "beta": 124.15}, "sites": [["K", "4e", 0.2239, 0.0756, 0.7503], ["Ag", "2a", 0, 0, 0], ["Mn", "2d", 0.5, 0, 0.5], ["Br", "4e", 0.1684, 0.1891, 0.4628], ["Br", "4e", 0.2706, 0.7016, 0.4649], ["Br", "4e", 0.3323, 0.4996, 0.7577]], "relaxed_in": "r²SCAN+U+rVV10 (U = 1.7 eV on Mn)", "starting_structure": "a calculated one from the Alexandria database"}, "ground_state": {"method": "r²SCAN+U+rVV10", "program": "dft", "energy_above_hull_meV_per_atom": 16, "magnetic_order": "ferromagnetic"}, "notes_on_the_results": {"notes": ["By Löwdin's projections, Br1's p orbital along the axis of Vzz holds 1.71 electrons, and the two across it 1.94 each on average; Br2's p orbital along the axis of Vzz holds 1.71 electrons, and the two across it 1.94 each on average; Br3's p orbital along the axis of Vzz holds 1.70 electrons, and the two across it 1.94 each on average. These counts move charge from anions to cations, so they compare only between sites with like neighbours, and to about 0.03 electron. In our tests such counts followed large changes of a gradient, but not always those of about 10%.", "At K, Ag and Mn, a coarser mesh of k-points may change the gradient by up to a quarter, or by 0.04 × 10²¹ V/m² where it is small.", "Where the asymmetry is near 1, Vzz's sign and axis say little.", "The remaining notes are on the crystal's structure and ground state.", "The electrons with a U may settle in several states, and this is the lowest that a search found in this cell.", "The crystal comes out as a metal with its U, which suits insulators: a U favours moments, and an order of charges or orbitals that would open a gap can be missed."]}, "run_times": {"this_property": ["r²SCAN+U+rVV10 single point with electric field gradients, 2 runs (20 atoms, spin-polarised): 53 s (168 k-points) and 5.4 min (350 k-points) on 16 vCPUs.", "r²SCAN+U+rVV10 single point (20 atoms, 200 k-points, spin-polarised): 1.7 min on 16 vCPUs (AMD EPYC).", "Together these used 2.1 vCPU-hours."]}}